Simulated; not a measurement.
{"formula": "Sr3Au6Ge2Si", "space_group": "P-3m1", "property": "electric field gradients and quadrupole couplings", "method": {"name": "r²SCAN", "program": "dft", "known_error": "These runs use's own PAW data, which differ from the ground state's."}, "notes": ["The gradients are for atoms at rest. Vzz is the tensor's principal value of largest size. A coupling is the size of eQVzz/h, for the isotope's tabulated quadrupole moment Q (Stone, IAEA, INDC(NDS)-0833, 2021). A site's number counts its element's sites in the structure's order.", "Spin–orbit coupling is left out, which can move the gradients at and beside Au. In our tests it moved some heavy elements' by next to nothing, and Bi's in Bi₂Se₃ by over half."], "caution": "Some of these results are doubtful; see the notes after them.", "values": {"sites": {"Sr1": {"Vzz_1e21_V_per_m2": -4.19, "asymmetry": 0.0, "isotope": "87Sr", "quadrupole_coupling_size_MHz": 30.9, "highest_NQR_line_MHz": 5.15}, "Sr2": {"Vzz_1e21_V_per_m2": -0.08, "asymmetry": 0.0, "isotope": "87Sr", "quadrupole_coupling_size_MHz": 0.623, "highest_NQR_line_MHz": 0.104}, "Au": {"Vzz_1e21_V_per_m2": -35.1, "asymmetry": 0.03, "Vzz_axis": "along its bonds to Ge and Si", "isotope": "197Au", "quadrupole_coupling_size_MHz": 464, "highest_NQR_line_MHz": 232}, "Ge": {"Vzz_1e21_V_per_m2": -8.48, "asymmetry": 0.0, "isotope": "73Ge", "quadrupole_coupling_size_MHz": 40.2, "highest_NQR_line_MHz": 6.7}, "Si": {"Vzz_1e21_V_per_m2": 2.05, "asymmetry": 0.0}}}, "structure": {"cell": {"a": 6.603, "c": 7.89}, "sites": [["Sr", "1a", 0, 0, 0], ["Sr", "2d", "1/3", "2/3", 0.3037], ["Au", "6i", 0.1787, 0.8213, 0.67], ["Ge", "2d", "1/3", "2/3", 0.8991], ["Si", "1b", 0, 0, 0.5]], "relaxed_in": "r²SCAN", "starting_structure": "a calculated one from the Alexandria database"}, "ground_state": {"method": "r²SCAN", "program": "dft", "energy_above_hull_meV_per_atom": 106, "magnetic_order": "none"}, "notes_on_the_results": {"notes": ["Among the atoms of Au, Vzz lies along 3 different directions.", "By Löwdin's projections in the DFT code, Au's d orbitals hold 9.66 electrons, and dxy + dx²−y² − (dxz + dyz)/2 − dz² is +0.12, with z along the axis of Vzz. These counts move charge from anions to cations, so they compare only between sites with like neighbours, and to about 0.03 electron. A positive imbalance makes Vzz more positive, but uneven p orbitals, which aren't counted, often outweigh it.", "The gradient at Au is less sure than the known error says. Those of linear gold(I) were 11 to 38% too small, and those of square-planar gold(III) up to 1.9 mm/s off, most of all where the measured one is near zero.", "At Sr1, Sr2, Ge and Si, a coarser mesh of k-points may change the gradient by up to a quarter, or by 0.04 × 10²¹ V/m² where it is small."]}, "run_times": {"this_property": ["r²SCAN single point with electric field gradients (12 atoms, 800 k-points): 72 s on 4 vCPUs (Intel Xeon).", "r²SCAN single point with electric field gradients on a coarser k-mesh as a check (12 atoms, 448 k-points): 68 s on 4 vCPUs (Intel Xeon).", "r²SCAN single point (12 atoms, 448 k-points): 18 s on 16 vCPUs (Intel Xeon).", "Together these used 14 vCPU-minutes."]}}